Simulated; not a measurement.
{"material": "amorphous Si₄O₅N₂", "defect": "Sb in place of Si", "method": "These results are calculated by density functional theory, in the hybrid HSE06 unless a key names another functional. The film is modelled by 6 periodic cells, with no surface, which were chosen from 32 for a low energy, a wide gap and few dangling bonds. First learned NEP potentials quenched them from the melt at about 4 K/ps and a chosen density, with springs against gas molecules, and the learned PET-MAD-S 1.6 annealed those. r²SCAN then aged each by keeping whichever of over 100 local disturbances lowered it, and r²SCAN+rVV10 relaxed it to zero stress. Plain r²SCAN then relaxed its atoms once more. Each site is a random Si atom of a cell. The film only relaxes about the defect, and isn't melted or annealed with it, so an impurity that was there during growth may be bonded otherwise. Our plane-wave PAW DFT code relaxed each charge at fixed volume and spin, first in r²SCAN (500 eV) from distorted starts and from the neighbouring charges' structures, and then in HSE06 (450 eV) from the best of those, at the k-point (¼, ¼, ¼), with Γ too for the band edges. Spin–orbit coupling and zero-point motion are left out. Charged cells have Kumagai and Oba's correction, and vertical levels that of Gake et al., both in our own code, with the film's dielectric constants from perturbation theory in r²SCAN, at Γ in one to three of its cells.", "known_error": "In our tests, mostly on vacancies, H and main-group guests in oxides and nitrides, a site's thermodynamic level in HSE06 moved by 0.05 eV in VASP at the same structures (root mean square), by 0.2 in a cell four times as large, and by 0.2 with 60% more starts, which moved a mean of six sites by 0.1. Most hardly moved, and a few by 1 eV or more. Those starts moved HSE06's vertical levels by 0.4 eV, and formation energies in both HSE06 and r²SCAN by 0.2, apart from two sites in Si₃N₄. Where we compared them, HSE06's gaps of such cells lay from about 1.5 eV under measured ones (SiO₂ and AlN) to about 1 over (Nb₂O₅), so whether a level near an edge is in a real film's gap isn't settled.", "check_against_measurements": "We found no measured level of an identified defect in an amorphous nitride. In HSE06, eleven vertical levels in amorphous oxides were 0.9 eV from measured absorption, photoemission and detrapping energies (root mean square), which misses our bar of 0.6, though an absorption also has the attraction that these leave out. The error in a change was 1.2 eV, against 2.1 for predicting none. HSE06's thermodynamic levels in two silicate glasses failed against redox potentials in melts: under 80% of pairs were in order, and changes were worse than predicting none. A melt compensates each charge and these cells don't, and the errors follow the defect's charge, by about 1 eV for each unit.", "warnings": ["Some of these results are doubtful; see the notes after them."], "definitions": "A level is the Fermi level at which two relaxed charges are equal in energy, whatever barrier lies between them. A vertical level keeps the atoms of its first charge, and has no attraction between electron and hole. Each method's edges are its own highest filled and lowest empty levels of the same cell with nothing added. They can be tail states, and they and the film's own traps can lie on the miscoordinated atoms that a fast quench leaves. U is the level at which a charge gains an electron less that at which it loses one. It is given only at sites where every carrier is on or beside the defect, and the spin on the Sb changes in both steps with no bond between anions made or broken, so its mean needn't be the difference of the mean levels. A carrier counts as spread if under about half of it lies in a sphere of 15 atoms' volume. So small a cell can't hold a shallow, hydrogen-like state. A state with no unpaired electron is spin-restricted. Each method has its own state of each charge, which is the lowest that it found, except that one with a spread carrier has to be 0.7 eV lower to count, and one with a carrier trapped elsewhere 0.5 eV. Charges that weren't tried can be lower, as the film itself can trap further carriers. A bond is any contact within 0.45 Å of the covalent radii's sum that no third atom bridges at over 80°. Formation energies have the Fermi level at the method's own valence edge, and exchange atoms with rhombohedral Sb and Si. They leave out what the glass itself gained, where undoing the defect shows a gain. If the Sb held all the change, its formal valence would be the charge plus 4. An atom's spin or share is that in its Voronoi cell.", "charges_tried": ["+1", "0", "−1"], "site": "6 of 6", "place_angstrom": [10.83, 8.68, 10.42], "bonds_of_the_Si_that_was_there_in_r2scan": "O at 1.64, N at 1.74, N at 1.74, N at 1.75 Å", "the_host_cells_atoms_by_number_of_bonds_in_r2scan": {"N": {"2": 1, "3": 19}, "O": {"2": 50}, "Si": {"3": 1, "4": 39}}, "structure_before_relaxing_made_from_the_r2scan_host": {"lattice_angstrom": [[11.639, 0.125, -0.219], [0.125, 11.409, -0.137], [-0.219, -0.137, 11.221]], "positions_angstrom": {"N1": [8.12, 10.41, 4.03], "N2": [9.36, 0.56, 6.52], "N3": [5.11, 6.68, 9.82], "N4": [4.92, 9.62, 1.82], "N5": [10.39, 4.58, 4.05], "N6": [7.69, 3.04, 0.42], "N7": [8.94, 5.2, 1.93], "N8": [-0.1, 7.8, 9.24], "N9": [3.77, 2.01, 8.81], "N10": [6.03, 2.82, 7.15], "N11": [2.62, 10.43, 1.35], "N12": [6.72, 1.04, 2.52], "N13": [0.15, 7.5, 0.45], "N14": [10.82, 1.34, 8.37], "N15": [5.14, 2.8, 1.83], "N16": [5.77, 8.65, 4.25], "N17": [9.09, 8.79, 10.3], "N18": [6.52, 9.17, 8.76], "N19": [7.24, 10.09, 6.27], "N20": [10.32, 3.21, 6.05], "O21": [1.63, 0.79, 9.92], "O22": [9.0, 10.52, 8.47], "O23": [10.14, 2.74, 1.54], "O24": [1.78, 6.83, 2.58], "O25": [3.99, 0.15, 11.02], "O26": [11.39, 1.98, 3.76], "O27": [6.8, 8.66, 0.02], "O28": [10.94, 6.97, 2.81], "O29": [6.47, 1.94, 9.36], "O30": [1.51, 8.33, 7.02], "O31": [6.81, 4.61, 9.1], "O32": [7.72, 3.83, 5.15], "O33": [6.71, 7.11, 2.31], "O34": [9.65, 4.24, 10.77], "O35": [1.25, 3.5, 5.06], "O36": [3.26, 4.7, 9.05], "O37": [4.26, 7.05, 2.67], "O38": [3.21, 3.71, 6.64], "O39": [8.88, 7.87, 1.41], "O40": [0.13, 2.66, 10.81], "O41": [3.54, 6.96, 7.78], "O42": [3.2, 2.75, 0.05], "O43": [8.24, 10.43, 1.23], "O44": [1.72, 5.82, 6.23], "O45": [9.09, 5.71, 6.29], "O46": [4.17, 9.08, 10.32], "O47": [1.31, 2.94, 8.44], "O48": [11.62, 4.85, 1.42], "O49": [5.34, 0.11, 7.84], "O50": [7.44, 6.06, 0.03], "O51": [4.67, 9.39, 6.62], "O52": [8.29, 7.85, 5.11], "O53": [3.16, 5.06, 4.18], "O54": [0.12, 10.09, -0.1], "O55": [5.31, 2.63, 4.48], "O56": [4.01, 0.62, 3.23], "O57": [0.45, 9.22, 2.4], "O58": [0.14, 0.42, 1.9], "O59": [3.25, 4.86, 1.61], "O60": [8.62, 7.87, 7.78], "O61": [3.39, 7.6, 5.29], "O62": [9.38, 0.69, 2.84], "O63": [10.71, 7.83, 6.32], "O64": [7.2, 1.27, 5.3], "O65": [5.22, 4.52, -0.13], "O66": [11.38, 10.12, 7.49], "O67": [0.38, 5.12, 10.25], "O68": [3.37, 9.87, 4.19], "O69": [2.34, 6.84, 10.17], "O70": [8.63, 2.96, 8.0], "Si71": [11.46, 4.39, -0.17], "Si72": [0.51, 1.89, 9.44], "Si73": [4.17, 3.78, 0.84], "Si74": [3.1, 5.95, 2.8], "Si75": [10.68, 1.49, 2.4], "Si76": [2.38, 4.53, 5.5], "Si77": [6.56, 2.73, 5.54], "Si78": [4.06, 10.2, 0.36], "Si79": [3.13, 1.33, 10.28], "Si80": [7.97, 6.51, 1.48], "Si81": [9.78, 2.12, 7.2], "Si82": [5.96, 10.03, 7.37], "Si83": [7.32, 9.12, 4.83], "Si84": [7.12, 3.17, 8.47], "Si85": [9.25, 4.4, 5.37], "Si86": [10.52, 5.41, 2.57], "Si87": [3.54, 6.28, 9.24], "Si88": [11.34, 3.29, 4.67], "Si89": [5.46, 8.11, 2.62], "Si90": [0.43, 7.6, 2.13], "Si91": [8.14, 11.36, 5.52], "Si92": [6.05, 5.34, 10.33], "Si93": [9.06, 3.79, 0.85], "Si94": [4.32, 8.9, 5.12], "Si95": [8.29, 9.09, 8.79], "Si96": [2.52, 7.18, 6.57], "Si97": [2.87, 3.36, 8.21], "Si98": [8.32, 9.03, 0.45], "Si99": [0.73, 6.69, 10.3], "Si100": [0.03, 8.41, 7.64], "Si101": [8.13, 11.3, 2.59], "Si102": [9.18, 7.32, 6.36], "Si103": [0.88, 10.41, 1.33], "Si104": [5.59, 8.34, 9.97], "Si105": [10.26, 11.23, 7.73], "Si106": [6.69, 2.3, 1.39], "Si107": [5.2, 1.7, 3.16], "Si108": [5.31, 1.65, 8.22], "Si109": [3.7, 10.49, 2.74], "Sb110": [10.83, 8.68, 10.42]}}, "gap_in_hse06_ev": 5.7, "gap_in_r2scan_ev": 4.69, "levels": [{"charges": "+1/0", "above_valence_edge_in_hse06_ev": 2.42, "below_conduction_edge_in_hse06_ev": 3.28, "above_valence_edge_in_r2scan_ev": 1.61}, {"charges": "0/−1", "above_valence_edge_in_hse06_ev": 1.76, "below_conduction_edge_in_hse06_ev": 3.94, "above_valence_edge_in_r2scan_ev": 1.02}, {"charges": "+1/−1", "above_valence_edge_in_hse06_ev": 2.09, "below_conduction_edge_in_hse06_ev": 3.61, "above_valence_edge_in_r2scan_ev": 1.31}], "vertical_levels": [{"from_charge": "+1", "to_charge": "0", "above_valence_edge_in_hse06_ev": 4.09, "below_conduction_edge_in_hse06_ev": 1.61}, {"from_charge": "0", "to_charge": "+1", "above_valence_edge_in_hse06_ev": 0.55, "below_conduction_edge_in_hse06_ev": 5.15}, {"from_charge": "0", "to_charge": "−1", "above_valence_edge_in_hse06_ev": 4.14, "below_conduction_edge_in_hse06_ev": 1.56}], "u_by_charge_in_hse06_ev": {"0": -0.66}, "states_in_hse06": [{"charge": "+1", "unpaired_electrons": 0, "lowest_of_the_charges_tried_at_fermi_levels": "below 2.09 eV", "formation_energy_in_r2scan_ev": 3.92, "correction_included_in_hse06_ev": 0.49, "bonds_of_the_added_Sb": "O at 1.89, N at 1.93, N at 1.95, N at 1.97 Å", "unpaired_electrons_tried_in_either_method": [0], "starts": {"HSE06": 1, "r²SCAN": 9}, "largest_force_ev_per_angstrom": 0.041, "relaxed_positions_of_atoms_that_moved_over_0.15_angstrom": {"N8": [-0.01, 7.64, 9.14], "N13": [0.32, 7.44, 0.47], "N17": [8.82, 8.9, 10.24], "O26": [11.19, 1.93, 3.88], "O27": [6.67, 8.58, -0.02], "O33": [6.85, 7.27, 2.38], "O37": [4.39, 6.97, 2.63], "O39": [8.94, 7.85, 1.23], "O43": [7.98, 10.34, 1.3], "O54": [0.22, 10.31, -0.07], "O58": [0.28, 0.51, 2.03], "O62": [9.45, 0.49, 2.59], "O66": [11.33, 10.04, 7.64], "Si95": [8.13, 9.2, 8.66], "Si98": [8.13, 9.01, 0.45], "Si99": [0.83, 6.58, 10.29]}}, {"charge": "0", "unpaired_electrons": 1, "carriers": "on or beside the defect", "formation_energy_in_r2scan_ev": 5.53, "bonds_of_the_added_Sb": "O at 1.99, N at 2.02, N at 2.03, N at 2.11 Å", "atoms_with_most_spin": [{"atom": "Sb110", "spin": 0.35}, {"atom": "N17", "spin": 0.28, "from_the_added_atom_angstrom": 2.1, "bonds": "Si at 1.67, Si at 1.69, Sb at 2.11 Å"}, {"atom": "O54", "spin": 0.22, "from_the_added_atom_angstrom": 2.0, "bonds": "Si at 1.62, Sb at 1.99 Å"}], "other_minima": [{"uncorrected_energy_over_this_in_hse06_ev": -0.2, "unpaired_electrons": 1, "carriers": "some trapped elsewhere in the film"}], "unpaired_electrons_tried_in_either_method": [1], "starts": {"HSE06": 2, "r²SCAN": 14}, "largest_force_ev_per_angstrom": 0.027, "relaxed_positions_of_atoms_that_moved_over_0.15_angstrom": {"N11": [2.81, 10.64, 1.56], "N17": [8.73, 8.64, 10.24], "N18": [6.36, 9.2, 8.78], "O27": [6.6, 8.61, 0.1], "O30": [1.44, 8.34, 6.8], "O41": [3.39, 7.03, 7.83], "O46": [4.06, 9.08, 10.44], "O54": [0.93, 10.18, -0.16], "O55": [5.4, 2.82, 4.46], "O56": [4.23, 0.63, 3.51], "O60": [8.45, 7.85, 7.71], "O62": [9.45, 0.53, 2.77], "Si95": [8.11, 9.06, 8.72], "Si98": [8.13, 8.98, 0.46], "Si103": [1.12, 10.49, 1.42], "Si109": [3.87, 10.56, 2.89], "Sb110": [10.8, 9.0, 10.39]}}, {"charge": "−1", "unpaired_electrons": 0, "carriers": "on or beside the defect", "lowest_of_the_charges_tried_at_fermi_levels": "above 2.09 eV", "formation_energy_in_r2scan_ev": 6.55, "correction_included_in_hse06_ev": 0.16, "bonds_of_the_added_Sb": "N at 2.05, N at 2.09, N at 2.09 Å", "unpaired_electrons_tried_in_either_method": [0, 2], "starts": {"HSE06": 1, "r²SCAN": 32}, "largest_force_ev_per_angstrom": 0.042, "relaxed_positions_of_atoms_that_moved_over_0.15_angstrom": {"N4": [4.57, 9.58, 1.92], "N6": [7.6, 3.19, 0.34], "N8": [0.08, 7.88, 9.13], "N11": [2.54, 11.47, 2.54], "N12": [6.99, 1.17, 2.51], "N13": [0.26, 7.66, 0.45], "N15": [5.14, 2.62, 1.81], "N17": [8.94, 8.71, 10.31], "O22": [9.17, 10.34, 8.42], "O23": [10.02, 2.64, 1.42], "O25": [3.82, 0.09, 11.12], "O26": [11.52, 2.06, 3.49], "O27": [6.69, 8.71, 0.12], "O30": [1.5, 8.34, 6.73], "O41": [3.35, 7.03, 7.92], "O45": [9.27, 5.75, 6.26], "O51": [4.79, 9.17, 6.75], "O54": [2.16, 9.99, 0.43], "O55": [5.5, 2.85, 4.4], "O56": [4.78, 0.39, 3.81], "O57": [0.66, 9.27, 2.47], "O58": [0.0, 0.27, 1.58], "O61": [3.56, 7.42, 5.38], "O62": [9.58, 0.57, 2.91], "O63": [10.64, 8.0, 6.31], "O66": [11.55, 10.23, 7.41], "O67": [0.24, 5.25, 10.2], "O68": [3.47, 9.85, 4.52], "O69": [2.35, 6.73, 10.32], "Si75": [10.73, 1.43, 2.22], "Si78": [3.8, 10.12, 0.39], "Si94": [4.41, 8.78, 5.24], "Si100": [0.12, 8.49, 7.54], "Si103": [1.38, 10.63, 1.79], "Si107": [5.47, 1.7, 3.25], "Si109": [3.82, 10.68, 3.16], "Sb110": [10.96, 9.26, 10.4]}}], "notes_on_the_results": {"warnings": ["HSE06 often shares a hole between two O in silica, as at five of our six sites of Al there, where spin resonance finds it on one."]}}